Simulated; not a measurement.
{"formula": "Cs2Na2TiTe4", "space_group": "C222", "property": "effective masses", "method": {"name": "r²SCAN+rVV10 without spin–orbit coupling or phonons, as the bare bands' conductivity masses, averaged over each edge's carriers at 300 K", "program": "The DFT code and BoltzTraP2 26.3.1"}, "notes": ["A carrier's mass is the harmonic mean over directions.", "The distance to the next band is the least at one k-point, among the states within 0.1 eV of the edge.", "Spin–orbit coupling on its heavy atoms can change the masses markedly.", "Coordinates of k are in the reciprocal axes of the conventional cell.", "The remaining notes are on the crystal's structure and ground state.", "The gap in r²SCAN+rVV10 is typically 20 to 30% too narrow, by our tests."], "caution": "Some of these results are doubtful; see the notes after them.", "structure": {"cell": {"a": 7.166, "b": 14.748, "c": 7.039}, "sites": [["Cs", "4k", 0.25, 0.25, 0.2695], ["Na", "2a", 0, 0, 0], ["Na", "2c", 0.5, 0, 0.5], ["Ti", "2b", 0, 0.5, 0], ["Te", "8l", 0.209, 0.3921, 0.7916]], "relaxed_in": "r²SCAN+rVV10", "starting_structure": "a calculated one, made by putting other elements into a structure from the Materials Project or the Crystallography Open Database and relaxing it with the learned potential PET-OMat"}, "values": {"electron_mass_mₑ": 5.2, "electron_masses_by_direction_mₑ": {"along a": 2.9, "along c": 5.6, "along b": 19}, "electron_density_of_states_mass_mₑ": 9.0, "effective_density_of_conduction_states_at_300_K_per_cm3": 6.7e+20, "conduction_bottom_at": "Γ", "distance_to_the_next_conduction_band_eV": 0.01, "hole_mass_mₑ": 0.97, "hole_masses_by_direction_mₑ": {"along b": 0.72, "along a": 1.1, "along c": 1.2}, "hole_density_of_states_mass_mₑ": 0.94, "effective_density_of_valence_states_at_300_K_per_cm3": 2.3e+19, "valence_top_at": "zone-boundary point k = (0, 0, 0.5)", "distance_to_the_next_valence_band_eV": 0.59}, "ground_state": {"method": "r²SCAN+rVV10", "program": "dft", "energy_above_hull_meV_per_atom": 13, "magnetic_order": "none"}, "notes_on_the_results": {"notes": ["The conduction band comes within 0.02 eV of its bottom at the zone-boundary point k = (0, 0, 0.5) too.", "HSE06 puts the conduction bottom at zone-boundary point k = (0, 1, 0), so the electrons' masses may differ from these.", "With spin–orbit coupling the conduction bottom is at a point near k = (0, 0.5, 0), so the electrons' masses may differ from these."], "on_the_method": {"known_error": "We have no test on bands as narrow as its electrons', whose masses depend strongly on the functional, and whose real carriers often hop as small polarons, while in our tests the holes' masses of nine semiconductors were 13% off HSE06's."}}, "run_times": {"this_property": ["r²SCAN+rVV10 single point with band energies (9 atoms, 36 k-points, bands at 32 k-points): 38 s on 4 vCPUs (Intel Xeon).", "r²SCAN+rVV10 single point with band energies, 4 runs (9 atoms, 36 k-points): from 17 s (bands at 198 k-points) to 44 s (bands at 320 k-points) on 16 vCPUs (Intel Xeon), summing to 2.1 min.", "BoltzTraP2, band interpolation and Boltzmann transport (9 atoms, 6 bands, 377 irreducible k-points): 5 s on 4 vCPUs (AMD EPYC).", "Together these used 37 vCPU-minutes."]}}